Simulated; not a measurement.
{"formula": "Ni3Cu2Ge2", "space_group": "R-3m", "property": "orbital make-up of the electronic states", "method": {"name": "r²SCAN, with Löwdin's projections of the states", "program": "our DFT code", "known_error": "In our tests on 61 crystals, our DFT code and VASP agreed within 0.05 eV on a centre and 1 point on a share nine times in ten, but another choice of orbitals often changes a share by 10 to 60% of itself, and typically moves a centre by 0.1 eV, or by 0.3 for an early metal's d and 0.7 for a metal's p."}, "notes": ["Our DFT code projects the states on free atoms' orbitals, made orthogonal by Löwdin's method, and our own script averages over energy, so counts and shares are approximate.", "A shell's centre is the mean energy of the middle 80% of its filled states, over all its element's atoms, and its marks are the means around their 10% and 90% points. Its count includes its share of the bonds, so a formally empty shell has one too.", "Energies are from the Fermi level, and states are counted down to −12 eV, or −17 for Ge 4s and Ge 4p. A shell may have gaps between its marks, so its centre is a mean and needn't be a level. Weight in a distant band can pull a mark far out, and the centre too.", "Densities of states are of both spins, and are converged to about 5%, except beside narrow peaks and in dips. Those at the Fermi level are averaged over about 0.1 eV, so beside a steep edge they take in its tail.", "The rest of the states lies in shells that aren't named, such as most elements' outer s, or in no orbital, as between the atoms. Most metals' empty p shells aren't projected on, so their neighbours' counts and shares take in part of that weight."], "structure": {"cell": {"a": 3.966, "c": 18.643}, "sites": [["Ni", "3a", 0, 0, 0], ["Ni", "6c", 0, 0, 0.2709], ["Cu", "6c", 0, 0, 0.1352], ["Ge", "6c", 0, 0, 0.4041]], "relaxed_in": "r²SCAN", "starting_structure": "a calculated one from the Alexandria database"}, "values": {"filled_shells": {"Ni 3d": {"electrons_per_atom": 8.9, "centre_eV": -2.13, "lower_mark_eV": -4.1, "upper_mark_eV": -0.9}, "Cu 3d": {"electrons_per_atom": 9.7, "centre_eV": -2.99, "lower_mark_eV": -4.3, "upper_mark_eV": -1.6}, "Ge 4s": {"electrons_per_atom": 1.5, "centre_eV": -9.68, "lower_mark_eV": -11.5, "upper_mark_eV": -3.9}, "Ge 4p": {"electrons_per_atom": 3.2, "centre_eV": -4.43, "lower_mark_eV": -7.0, "upper_mark_eV": -1.0}}, "states_at_the_fermi_level_per_eV_per_atom": 0.44, "mean_states_per_eV_per_atom_in_ranges_from_the_fermi_level": {"−1.5 to 0 eV": 1.16, "−0.3 to 0 eV": 0.45, "0 to 0.3 eV": 0.4, "0 to 1.5 eV": 0.28}, "shares_at_the_fermi_level_percent": {"Ni 3d": 51, "Ge 4p": 25, "Cu 3d": 9, "Ge 4s": 4, "the rest": 11}, "states_at_the_fermi_level_per_eV_per_atom_of_its_element": {"Ni 3d": 0.52, "Cu 3d": 0.14, "Ge 4s": 0.059, "Ge 4p": 0.39}}, "ground_state": {"method": "r²SCAN", "program": "our DFT code", "energy_above_hull_meV_per_atom": 64, "magnetic_order": "none"}, "notes_on_the_results": {"notes": ["Within 1.5 eV of the Fermi level the density of states, per eV and atom and averaged over about 0.1 eV, is highest (2.66) at −1.25 eV. Within 1.5 eV of the Fermi level it is lowest (0.23) at +0.90 eV."]}, "run_times": {"this_property": ["Our DFT code, r²SCAN single point with density of states (7 atoms, 11×11×11 k-mesh, 19×19×19 k-mesh for the density of states): 24 s on 16 vCPUs (AMD EPYC)."]}}